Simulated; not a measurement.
{"formula": "MgB12C2", "space_group": "Imma", "property": "doping limits", "method": {"name": "r²SCAN supercells of the charged native defects, at one k-point, corrected for their size, and set against HSE06's band edges", "program": "VASP 6.6.1, with our DFT code for the band edges and the permittivity, and pydefect 0.10.1 for the correction", "known_error": "Where two crystals' limits differed by 0.75 eV or more, the one with the lower value had reached the higher measured carrier density in 26 of 26 p-type pairs, mostly against three oxides, and 36 of 47 n-type ones, and in wide gaps the limits can be too hopeful by 0.7 eV or more."}, "notes": ["A limit is the Fermi level at which the first of these native defects costs nothing, and says nothing of whether a dopant dissolves or is shallow.", "The remaining notes are on the crystal's structure and ground state.", "The gap in r²SCAN is typically 20 to 30% too narrow, by our tests."], "values": {"host_band_gap_eV": 2.94, "p_type_limit_above_valence_band_eV": -0.04, "n_type_limit_below_conduction_band_eV": 0.59, "growth_for_these_limits": "the best for each doping"}, "structure": {"cell": {"a": 5.603, "b": 9.802, "c": 7.916}, "sites": [["Mg", "4e", 0, 0.25, 0.1379], ["B", "8h", 0, 0.0936, 0.6814], ["B", "8h", 0, 0.1671, 0.4794], ["B", "16j", 0.1615, 0.0641, 0.3396], ["B", "16j", 0.2396, 0.085, 0.948], ["C", "8h", 0, 0.1619, 0.871]], "relaxed_in": "r²SCAN", "starting_structure": "a calculated one from the Materials Project"}, "ground_state": {"method": "r²SCAN", "program": "our DFT code", "energy_above_hull_meV_per_atom": 0, "magnetic_order": "none"}, "notes_on_the_results": {"notes": ["The limits are from vacancies of Mg, B and C; interstitial Mg, B and C; the antisites Mg on B, Mg on C, B on Mg, B on C, C on Mg and C on B. Of the sites of B, only three were calculated. Net charges are in brackets, with any spin. The elements' usual charges are no guide here, so each is taken with its electrons paired at growing charges of both signs, up to one that is too great for it, and beyond 4 only as far as its ions' full charges lead. One that involves only Mg keeps its usual charge, though. Unpaired electrons are tried where one of those states has a level for them. A listed state needn't be the defect's stable one anywhere in the gap, and at a high charge may include carriers that the host traps beside it. A defect that rebuilds its bonds in a way that wasn't calculated may cost less, which would make a limit too hopeful. The supercell has 120 atoms, and its images lie 9.7 Å apart. There, at one mean-value k-point, away from Γ, VASP relaxed 186 defect structures with PBEsol, and then, with r²SCAN, each defect's best at each charge that it held. A relaxation stops, often at its first step in the second functional, once it is predicted to gain under 4 meV more in the first or 8 meV in the second, and that gain is counted. One that runs out of steps may have up to 50 meV left. The size correction (after Kumagai and Oba) uses a static permittivity of 10.1 to 14.4 by axis.", "Aligned by the mean electrostatic potential, HSE06's valence-band top lies 0.50 eV below r²SCAN's, and its conduction-band bottom 0.03 eV above r²SCAN's, whose gap is 2.40 eV with the supercell's settings. The chemical potentials are bounded by the crystal's competing phases, calculated in our DFT code with r²SCAN at 0 K. Any lower form of its own formula is ignored.", "p-type limit: −0.04 eV, counted from the valence-band top into the gap, and so inside the band. Only with the Fermi level there would C on B (+) cost nothing. In a gap this wide, the error in that edge leaves it open whether p-type doping is hindered. This is in the growth that favours p-type doping most, with chemical potentials, counted from the elements at 0 K, of −1.53 eV for Mg, −0.03 eV for B and −0.52 eV for C, in equilibrium with solid B₄C from the Materials Project and solid Mg₂B₂₄C from the Materials Project.", "In that growth, with the Fermi level at the valence-band top, the formation energies, in the order in which the donors would pin it, are 0.04 eV for C on B (+), 0.22 eV for B on C (+), 0.54 eV for interstitial Mg (2+), 1.72 eV for interstitial B (3+), 2.68 eV for the B vacancy (3+), 1.92 eV for interstitial C (2+), 3.00 eV for Mg on C (3+, spin 1/2), 2.18 eV for the C vacancy (2+), 4.57 eV for Mg on C (4+), 3.57 eV for Mg on B (3+), 4.93 eV for Mg on B (4+, spin 1/2), 2.54 eV for interstitial B (2+, spin 1/2), 2.71 eV for the B vacancy (2+, spin 1/2), 3.39 eV for Mg on C (2+), 1.82 eV for interstitial B (+), 3.68 eV for Mg on B (2+, spin 1/2), 1.96 eV for B on Mg (+), 2.57 eV for the C vacancy (+, spin 1/2), 2.83 eV for interstitial C (+, spin 1/2), 3.22 eV for the B vacancy (+), 4.37 eV for Mg on B (+) and 4.53 eV for Mg on C (+, spin 1/2). Where a defect costs more at a greater charge, by these energies it never takes that charge with the Fermi level in the gap. C on B (+) has 6 B at 1.59 to 1.73 Å, where B had 6 B at 1.63 to 1.76 Å.", "n-type limit: 0.59 eV, counted from the conduction-band bottom into the gap. With the Fermi level there, the Mg vacancy (2−) costs nothing. This is in the growth that favours n-type doping most, with chemical potentials, counted from the elements at 0 K, of −0.19 eV for Mg, −0.18 eV for B and −0.29 eV for C, in equilibrium with solid MgB₂C₂ from the Materials Project and solid MgB₂ from the Materials Project.", "In that growth, with the Fermi level at the conduction-band bottom, the formation energies, in the order in which the acceptors would pin it, are −1.18 eV for the Mg vacancy (2−), −0.44 eV for B on C (−), 2.28 eV for the C vacancy (3−, spin 1/2), 3.39 eV for the C vacancy (4−), 2.77 eV for the B vacancy (3−), 1.32 eV for the Mg vacancy (−, spin 1/2), 2.82 eV for the B vacancy (2−, spin 1/2), 4.76 eV for C on B (3−), 4.01 eV for C on B (2−, spin 1/2), 6.20 eV for Mg on B (3−), 4.44 eV for interstitial C (2−), 4.59 eV for the C vacancy (2−), 4.89 eV for C on Mg (2−), 2.47 eV for Mg on B (−), 2.73 eV for the B vacancy (−), 5.59 eV for Mg on B (2−, spin 1/2), 6.86 eV for Mg on C (2−), 3.55 eV for C on B (−), 3.79 eV for interstitial C (−, spin 1/2), 4.06 eV for B on Mg (−), 4.16 eV for the C vacancy (−, spin 1/2), 4.52 eV for interstitial B (−) and 4.92 eV for C on Mg (−, spin 1/2). Where a defect costs more at a greater charge, by these energies it never takes that charge with the Fermi level in the gap. Around the Mg vacancy (2−), its 2 nearest C (at first 2.28 Å away) move by under 0.05 Å on average, and its 12 nearest B (at first 2.58 to 2.64 Å away) move by under 0.05 Å on average.", "HSE06 often falls short in a gap this wide. DD-RSH-CAM, a hybrid whose exact exchange follows the crystal's screening in r²SCAN, puts the band edges 3.1 eV apart, by our DFT code and without spin–orbit coupling. With its edges in place of HSE06's, the same defects would give a p-type limit of −0.09 eV and an n-type limit of 0.76 eV. In our tests on four oxides and nitrides, published n-type limits lay within about 0.2 eV of DD-RSH-CAM's, and three p-type ones between the two hybrids'.", "The C vacancy (4+), the C vacancy (3+), interstitial C (4+), interstitial C (3+), Mg on C (6+), Mg on C (5+), B on Mg (3+), B on Mg (2+), B on C (3+), B on C (2+), C on Mg (2+), C on Mg (+), C on B (3+) and C on B (2+) are left out, since each doesn't hold that charge here, and takes electrons from the valence band or from distant atoms. Interstitial B (3−), interstitial B (2−), interstitial C (4−), interstitial C (3−), Mg on C (4−), Mg on C (−), Mg on C (3−), B on Mg (3−), B on Mg (2−), B on C (3−), B on C (2−), C on Mg (4−), C on Mg (3−), C on B (5−) and C on B (4−) are left out, since each doesn't hold that charge here, and gives electrons to the conduction band or to distant atoms. Whether a defect holds a charge was tested only in PBEsol or r²SCAN, so a state that is left out might be held with the Fermi level between r²SCAN's band edge and HSE06's. The p-type limit lies beyond r²SCAN's own band edge, so such a state could pin the Fermi level sooner. A hole or an electron in a wide orbital that is made of a band's own states is taken to move with that band's edge from r²SCAN to HSE06. The formation energies above include that change, which is 1.00 eV for Mg on B (4+, spin 1/2), 1.00 eV for Mg on C (4+), 0.50 eV for the Mg vacancy (−, spin 1/2), 0.07 eV for the C vacancy (4−), 0.03 eV for the C vacancy (3−, spin 1/2), 0.07 eV for interstitial B (−), 0.07 eV for interstitial C (2−), 0.07 eV for Mg on C (2−), 0.07 eV for C on B (−) and 0.03 eV for C on B (2−, spin 1/2)."]}, "run_times": {"this_property": ["Our DFT code, r²SCAN single point (30 atoms, 45 k-points): 6 s on 4 vCPUs (AMD EPYC).", "Our DFT code, HSE06 single point with band energies (30 atoms, 45 k-points, bands at 8 k-points): 70 s on 16 vCPUs (AMD EPYC).", "Our DFT code, r²SCAN single point with band energies (30 atoms, 75 k-points, bands at 4 k-points): 7 s on 4 vCPUs (AMD EPYC).", "Our DFT code, r²SCAN DFPT Γ-point phonons, permittivity and Born charges with their ground state (30 atoms, 75 k-points, further k-points of its own for the field's response): 52 s on 16 vCPUs (AMD EPYC).", "pydefect, finite-size charge corrections, 234 runs: 2 to 5 s each on 4 vCPUs (AMD EPYC), summing to 13 min.", "Our DFT code, r²SCAN DFPT permittivity and Born charges with their ground state (30 atoms, 75 k-points, further k-points of its own for the field's response): 19 s on 16 vCPUs (AMD EPYC).", "Our DFT code, RPA@r²SCAN dielectric matrix at one q-point with its ground state (30 atoms, 3 k-points, 907 empty bands, 150 eV screening cutoff): 10 s on 16 vCPUs (AMD EPYC).", "Our DFT code, DD-RSH-CAM single point (30 atoms, 45 k-points): 28 s on 16 vCPUs (Intel Xeon 6975P-C).", "Our DFT code, DD-RSH-CAM's screened stand-in single point with band energies (30 atoms, 45 k-points, bands at 8 k-points): 2.3 min on 16 vCPUs (Intel Xeon).", "Its runs, timed or not, include those on the perfect crystal, and any on an element, but not those behind its hull of competing phases."]}}